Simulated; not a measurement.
{"formula": "C32H24N6O2", "space_group": "P-1", "property": "band gap", "method": {"name": "HSE06, without phonons or spin–orbit coupling, but for the values that name the coupling", "program": "dft", "known_error": ""}, "notes": ["Coordinates of k are in the reciprocal axes of the conventional cell."], "values": {"band_gap_eV": 3.92, "gap_type": "indirect, but nearly direct", "valence_top_at": "zone-boundary point k = (−0.5, 0.5, 0.5)", "conduction_bottom_at": "zone-boundary point k = (0.5, 0, −0.5)", "least_direct_gap_eV": 3.94, "least_direct_gap_at": "zone-boundary point k = (−0.5, 0.5, 0.5)", "band_gap_with_spin_orbit_eV": 3.92}, "structure": {"cell": {"a": 6.171, "b": 9.912, "c": 10.047, "alpha": 91.91, "beta": 97.76, "gamma": 103.48}, "sites": [["C", "2i", 0.0053, 0.3818, 0.2446], ["C", "2i", 0.0325, 0.955, 0.2999], ["C", "2i", 0.0682, 0.2265, 0.0304], ["C", "2i", 0.1033, 0.1422, 0.9138], ["C", "2i", 0.1042, 0.7034, 0.9866], ["C", "2i", 0.1324, 0.6219, 0.8782], ["C", "2i", 0.1564, 0.993, 0.6923], ["C", "2i", 0.17, 0.3063, 0.2518], ["C", "2i", 0.2971, 0.092, 0.916], ["C", "2i", 0.3161, 0.3063, 0.3815], ["C", "2i", 0.3256, 0.0182, 0.8025], ["C", "2i", 0.3384, 0.7176, 0.4922], ["C", "2i", 0.3659, 0.3404, 0.6113], ["C", "2i", 0.4213, 0.5456, 0.011], ["C", "2i", 0.4213, 0.6863, 0.3762], ["C", "2i", 0.4735, 0.7237, 0.6154], ["H", "2i", 0.0143, 0.558, 0.6678], ["H", "2i", 0.1707, 0.9752, 0.383], ["H", "2i", 0.1687, 0.9334, 0.6025], ["H", "2i", 0.2081, 0.7148, 0.0835], ["H", "2i", 0.1687, 0.7324, 0.4869], ["H", "2i", 0.2956, 0.3654, 0.6999], ["H", "2i", 0.3145, 0.5043, 0.0859], ["H", "2i", 0.3217, 0.6829, 0.2783], ["H", "2i", 0.4222, 0.1127, 1.0054], ["H", "2i", 0.4178, 0.7475, 0.709], ["H", "2i", 0.4786, 0.9825, 0.8], ["H", "2i", 0.4833, 0.3488, 0.955], ["O", "2i", 0.2867, 0.5451, 0.8837], ["N", "2i", 0.0587, 0.8804, 0.1935], ["N", "2i", 0.2064, 0.2326, 0.1459], ["N", "2i", 0.237, 0.3384, 0.4933]], "relaxed_in": "r²SCAN+rVV10", "starting_structure": "a measured one from the Crystallography Open Database"}, "ground_state": {"method": "r²SCAN+rVV10", "program": "dft", "energy_above_hull_meV_per_atom": 227, "band_gap_eV": 3.23, "magnetic_order": "none"}, "notes_on_the_results": {"notes": ["Spin–orbit coupling doesn't change the gap in r²SCAN on this structure, and so is taken not to change HSE06's."]}, "run_times": {"this_property": ["HSE06 single point with band energies (64 atoms, 12 k-points, bands at 7 k-points): 72 s on 16 vCPUs (Intel Xeon).", "r²SCAN single point, 2 runs (64 atoms): 14 s (16 k-points) and 19 s (72 k-points) on 16 vCPUs (Intel Xeon).", "r²SCAN single point with band energies, 2 runs (64 atoms, 16 k-points): 18 s (bands at 30 k-points) and 27 s (bands at 76 k-points) on 16 vCPUs (Intel Xeon).", "r²SCAN+SOC single point with band energies (64 atoms, 16 k-points, with a search for the band edges over many further k-points): 29 s on 16 vCPUs (Intel Xeon).", "Together these used 48 vCPU-minutes.", "Of these, the runs added for a study of the band edges with spin–orbit coupling (methods run: r²SCAN, r²SCAN+SOC) used 29 vCPU-minutes.", "A calculation may also rest on runs that weren't added for it."]}}